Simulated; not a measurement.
{"formula": "Cs3TlHg2Br8", "space_group": "P-3m1", "property": "spin–orbit splittings at the band edges", "method": {"name": "r²SCAN with spin–orbit coupling", "program": "dft", "known_error": "In our tests on 11 semiconductors with no atom heavier than tellurium, r²SCAN's split-off energies were typically 5% under the measured ones (in Carrier and Wei, arXiv:cond-mat/0403409), while its gaps are usually too narrow, and its spin splittings have had only one test against measurement (Sakano et al., arXiv:1205.3005)."}, "notes": ["The bands, and so the gap, were made self-consistent with spin–orbit coupling, with no atom moved.", "The crystal has an inversion, which with time reversal keeps every level twofold, so no band's spins are split.", "The remaining notes are on the crystal's structure and ground state.", "Without spin–orbit coupling, the gap in r²SCAN+rVV10 of a halide of Tl or Pb is typically about 10% too narrow."], "structure": {"cell": {"a": 7.917, "c": 10.379}, "sites": [["Cs", "1a", 0, 0, 0], ["Cs", "2d", "1/3", "2/3", 0.4056], ["Tl", "1b", 0, 0, 0.5], ["Hg", "2d", "1/3", "2/3", 0.8316], ["Br", "2d", "1/3", "2/3", 0.0742], ["Br", "6i", 0.1663, 0.8337, 0.7]], "relaxed_in": "r²SCAN+rVV10", "starting_structure": "a calculated one from the Alexandria database"}, "values": {"r²SCAN_gap_without_the_coupling_eV": 2.02, "r²SCAN_gap_with_the_coupling_eV": 1.95, "valence_top_at": "K", "conduction_bottom_at": "A", "valence_spin_splitting_meV": 0, "valence_spin_splitting_coefficient_α_eV_Å": 0, "conduction_spin_splitting_meV": 0, "conduction_spin_splitting_coefficient_α_eV_Å": 0}, "ground_state": {"method": "r²SCAN+rVV10", "program": "dft", "energy_above_hull_meV_per_atom": 55, "magnetic_order": "none"}, "notes_on_the_results": {"notes": ["Without the coupling, neither edge is a threefold level that lies clear of the other bands, so no split-off energy is given."]}, "run_times": {"this_property": ["r²SCAN single point, 2 runs (14 atoms): 10 s (18 k-points) and 29 s (100 k-points) on 4 vCPUs (Intel Xeon).", "r²SCAN single point with band energies (14 atoms, 18 k-points, bands at 30 k-points): 9 s on 16 vCPUs (Intel Xeon).", "r²SCAN single point with band energies, 2 runs (14 atoms, 18 k-points): 29 s (bands at 26 k-points) and 44 s (bands at 21 k-points) on 4 vCPUs (Intel Xeon).", "r²SCAN+SOC single point with band energies (14 atoms, 18 k-points, with a search for the band edges over many further k-points): 16 s on 16 vCPUs (Intel Xeon).", "Together these used 14 vCPU-minutes."]}}